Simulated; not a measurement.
{"formula": "RbMnZrF7", "space_group": "Cmcm", "property": "electronic permittivity and Born charges", "method": {"name": "HSE06 perturbation theory, with the ions held, on the structure from r²SCAN+U (U = 1.7 eV on Mn), in its magnetic order and averaged over that order's domains", "program": "dft", "known_error": "In our tests of HSE06 on 15 magnetic insulators, beside four in which it gave no value or didn't finish, the electronic permittivity was typically 6% from the measured one, and no crystal's mean error was much over 10%, except in two compounds of Eu, whose values were 20 and 51% too high."}, "notes": ["The indices and the reflectance, at normal incidence, hold well below the gap and above the vibrations, and the polarisability is by Clausius and Mossotti's relation. A single permittivity is a mean over directions, and the single index and the reflectance follow from the mean electronic permittivity. The principal indices are listed lowest first, and the birefringence is their spread.", "Tensors have x along a and y in the plane of a and b, and a Born tensor is that of the atom at its site's listed position, with a row for each direction of the field. An element's sites are numbered in the structure's order.", "The structure's stability wasn't tested in HSE06.", "The remaining notes are on the crystal's structure and ground state.", "A measured crystal that otherwise matches it is reported with a distortion to a lower symmetry, which the calculated one lacks.", "In our tests on five chlorides and bromides, the gap in r²SCAN with a U was up to 1.5 eV too narrow. We have tested no fluoride, whose gap may be several eV too narrow.", "r²SCAN+U can choose the wrong magnetic order, or give one to a crystal that really has none."], "caution": "The crystal's structure or ground state is in some doubt; see the notes after the results.", "values": {"electronic_permittivity": 2.2, "refractive_index": 1.48, "principal_refractive_indices": [1.48, 1.482, 1.492], "birefringence": 0.011, "reflectance_below_the_gap": 0.038, "electronic_polarisability_Å3_per_formula_unit": 10.4, "electronic_permittivity_tensor": [[2.22, 0, 0], [0, 2.2, 0], [0, 0, 2.19]], "born_charges_e": [{"site": "Rb", "mean": 1.26, "tensor": [[1.1, 0, 0], [0, 1.31, -0.01], [0, -0.02, 1.36]]}, {"site": "Mn", "mean": 2.52, "tensor": [[2.71, 0, 0], [0, 2.34, 0], [0, 0, 2.49]]}, {"site": "Zr", "mean": 4.58, "tensor": [[4.75, 0, 0], [0, 4.5, 0], [0, 0, 4.5]]}, {"site": "F1", "mean": -1.22, "tensor": [[-0.69, 0, 0], [0, -2.33, 0], [0, 0, -0.65]]}, {"site": "F2", "mean": -1.23, "tensor": [[-0.7, 0, 0], [0, -0.69, -0.03], [0, -0.05, -2.31]]}, {"site": "F3", "mean": -1.16, "tensor": [[-1.42, -0.34, 0], [-0.37, -1.28, 0], [0, 0, -0.77]]}, {"site": "F4", "mean": -1.18, "tensor": [[-1.82, -0.12, 0], [-0.06, -0.94, 0], [0, 0, -0.77]]}]}, "structure": {"cell": {"a": 6.669, "b": 10.957, "c": 8.31}, "sites": [["Rb", "4a", 0, 0, 0], ["Mn", "4c", 0, 0.3083, 0.25], ["Zr", "4c", 0, 0.6917, 0.25], ["F", "4c", 0, 0.505, 0.25], ["F", "8f", 0, 0.2983, 0.5061], ["F", "8g", 0.1829, 0.8487, 0.25], ["F", "8g", 0.1984, 0.1419, 0.25]], "relaxed_in": "r²SCAN+U (U = 1.7 eV on Mn)", "starting_structure": "a measured one from the Crystallography Open Database"}, "ground_state": {"method": "r²SCAN+U", "program": "dft", "energy_above_hull_meV_per_atom": 0, "magnetic_order": "antiferromagnetic", "kind_of_order_is_decided_in_this_method": false}, "notes_on_the_results": {"notes": ["The remaining notes are on the crystal's structure and ground state.", "The crystal's relaxation began in space group P2_1/m with 20 atoms in the primitive cell, and ended within 0.03 Å of the higher symmetry of space group Cmcm.", "The magnetic order is undecided, since the lowest states are too close to rank with confidence.", "The gap depends on the order: in r²SCAN+U and on the same k-points, another state, with a net moment of 5.0 μB per formula unit, has a gap that is 0.28 eV narrower."]}, "run_times": {"this_property": ["HSE06 single point (40 atoms, 6 k-points, spin-polarised): 29 s on 16 vCPUs (AMD EPYC).", "HSE06 DFPT permittivity and Born charges with their ground state (40 atoms, 6 k-points, further k-points of its own for the field's response, spin-polarised): 5.8 min on 32 vCPUs (AMD EPYC).", "Together these used 3.2 vCPU-hours."]}}